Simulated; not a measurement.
{"formula": "Sr8PtSi2O14", "space_group": "C2", "property": "point defect", "of": {"defect": "Si on Pt's site"}, "method": {"name": "r²SCAN supercell at one k-point, searched from several starting structures in PBEsol, corrected for its size, and set against HSE06's band edges", "program": "VASP 6.6.1, with our DFT code for the band edges and the permittivity, and pydefect 0.10.1 for the correction", "known_error": "This sort of defect wasn't checked systematically, but donors' levels deeper than 0.1 eV were 0.4 eV from measured ones on average, and anion vacancies' 0.6 eV; formation energies were 0.5 eV off for Schottky and Frenkel pairs, nearly all in halides, and a like calculation of neutral oxygen vacancies was 0.8 eV off."}, "notes": ["Charges from +2 to −2 were calculated, in a supercell of 100 atoms whose images lie 10.1 Å apart. There, at one mean-value k-point, away from Γ, VASP relaxed 20 defect structures with PBEsol, and then, with r²SCAN, the best at each charge that the defect held. A relaxation stops, often at its first step in the second functional, once it is predicted to gain under 4 meV more in the first or 8 meV in the second, and that gain is counted. One that runs out of steps may have up to 50 meV left. The size correction (after Kumagai and Oba) uses a static permittivity of 12.1 to 19.3 by axis.", "The band edges are HSE06's, by our DFT code, 4.0 eV apart. Aligned by the mean electrostatic potential, HSE06's valence-band top lies 0.89 eV below r²SCAN's, and its conduction-band bottom 0.47 eV above r²SCAN's, whose gap is 2.67 eV with the supercell's settings. These values leave out spin–orbit coupling, which narrows the ground state's gap by 0.10 eV. Unless it is said below, a deep level stays put while those edges move, so its depth changes by that edge's shift.", "An electron that might trap itself beside it wasn't sought. Only the nearest neighbours are listed, so longer bonds may be left out.", "The remaining notes are on the crystal's structure and ground state.", "In our tests on compounds of Rh, Ir, Pd, Pt or Au with oxygen or a halogen, the gap in r²SCAN was typically 30 to 50% narrower than HSE06's, which may itself be too wide."], "caution": "Some of these results are doubtful; see the notes after them.", "structure": {"cell": {"a": 18.93, "b": 5.729, "c": 7.183, "beta": 110.54}, "sites": [["Sr", "4c", 0.0225, 0, 0.8007], ["Sr", "4c", 0.0924, 0.4808, 0.4596], ["Sr", "4c", 0.167, 0.5014, 0.9956], ["Sr", "4c", 0.1852, 0.9958, 0.292], ["Pt", "2a", 0, 0.5003, 0], ["Si", "4c", 0.1712, 0.9787, 0.7063], ["O", "4c", 0.0383, 0.5033, 0.7598], ["O", "4c", 0.0802, 0.261, 0.1414], ["O", "4c", 0.0799, 0.7381, 0.1406], ["O", "4c", 0.0874, 0.0205, 0.541], ["O", "4c", 0.1737, 0.0283, 0.9315], ["O", "4c", 0.1974, 0.7086, 0.6965], ["O", "4c", 0.2302, 0.1551, 0.6565]], "relaxed_in": "r²SCAN", "starting_structure": "a calculated one from the Materials Project"}, "values": {"stable_charges": null, "transition_levels": null, "formation_energy_with_fermi_level_at_valence_band_top_eV": null, "formation_energy_with_fermi_level_in_mid_gap_eV": null}, "ground_state": {"method": "r²SCAN", "program": "our DFT code", "energy_above_hull_meV_per_atom": 3, "magnetic_order": "none"}, "notes_on_the_results": {"notes": ["The defect's levels aren't settled, since at a charge of −1 a run didn't finish or didn't settle, and at a charge of −2 the whole cell rearranged. Started from the same rearrangement, the perfect supercell gains nothing that matters in PBEsol, so the rearrangement is the defect's own, and reaches too far for this cell.", "The study goes on without counting those runs of the defect, so none of the numbers below is settled. As the Fermi level rises through the gap, the defect's charge goes from +1 to 0, then −1, then −2. (+1/0) lies 0.73 eV above the valence-band top and 3.30 eV below the conduction-band bottom: its hole traps itself on a pair of O that were 2.44 Å apart. That comes from the closed shell's own orbital, counted from the band edge, which avoids the self-interaction that spreads such a carrier. This level moves with that edge, so HSE06's shift is no part of its depth. This study doesn't try the perfect crystal, which may trap a hole as deeply by itself. (0/−1) lies 2.67 eV above the valence-band top and 1.37 eV below the conduction-band bottom. (−1/−2) lies 2.83 eV above the valence-band top and 1.20 eV below the conduction-band bottom.", "At a charge of 0, it has 5 O at 1.75 to 1.78 Å, where Pt had 6 O at 2.02 to 2.09 Å (of which 1 O is now 2.86 Å away), and lies 0.4 Å off the site. At a charge of −1, with one unpaired electron and 55% of the atoms' spin on one Pt, it has 5 O at 1.75 to 1.78 Å, where Pt had 6 O at 2.02 to 2.09 Å (of which 1 O is now 2.87 Å away), and lies 0.4 Å off the site. At a charge of −2, it has 6 O at 1.78 to 2.05 Å, where Pt had 6 O at 2.02 to 2.09 Å, and 2 O atoms have moved 0.8 to 0.9 Å away from the defect's site. At a charge of +1 the defect has the trapped hole. It is shared by two O, which close from 2.44 to 2.16 Å and hold 45% of its orbital each.", "Formation energy, not settled: 1.58 eV with the Fermi level in mid-gap (0.85 eV at the valence-band top and −0.98 eV at the conduction-band bottom), under the conditions of growth that favour the defect most, with chemical potentials, counted from the elements at 0 K, of −8.97 eV for Si and −1.37 eV for Pt, in equilibrium with solid Sr₄PtO₆ from the Materials Project, solid Sr₂SiO₄ from the Materials Project and solid SrO from the Materials Project. Under the conditions that favour it least, it costs 0.53 eV more. Where the energy is below zero, the defect would form until it had moved the Fermi level. These energies put the crystal 3 meV per atom above its competing phases of other formulas, which is within the functional's error, so it is taken as level with them, which narrows the chemical potentials' range or fixes them.", "At a charge of −1 the defect can capture a hole from the valence-band top, which frees 2.67 eV. Its luminescence isn't settled, since with the atoms held the charge of 0 didn't stay on the defect, so these numbers are only for information. The atoms then move, by 3.5 amu^½ Å in mass-weighted distance, and give 1.59 eV to phonons, so the emission peaks at 1.07 eV. Of that relaxation, 0.22 eV is the correction for the cell's size, mostly for the ions' polarisation beyond it. The motion and its forces are only those within the cell. By the forces that set off that motion, the phonons' mean energy is 38 meV, and so the Huang–Rhys factor is 42. That makes the band 0.58 eV wide at half its height in the cold, and 0.73 eV at 300 K. The two states' parabolas cross 0.18 eV up, which is the classical barrier to capture without light. Any error in HSE06's gap passes into these energies.", "At a charge of −1 and −2 at least one starting structure didn't settle, or rearranged the whole cell, and is left out.", "These further numbers aren't settled. Another state at a charge of −2 isn't counted, since the whole cell rearranged. If it is counted, then by r²SCAN's own states, at +2, 0, −1 and −2, without the trapped one, (0/−2) lies 1.45 eV below the conduction-band bottom."]}, "run_times": {"this_property": ["Our DFT code, r²SCAN single point (25 atoms, 24 k-points): 17 s on 4 vCPUs (AMD EPYC).", "Our DFT code, HSE06 single point with band energies (25 atoms, 36 k-points, bands at 3 k-points): 3.5 min on 16 vCPUs (AMD EPYC).", "Our DFT code, r²SCAN single point with band energies (25 atoms, 48 k-points, bands at 4 k-points): 38 s on 4 vCPUs (AMD EPYC).", "Our DFT code, r²SCAN DFPT Γ-point phonons, permittivity and Born charges with their ground state (25 atoms, 48 k-points, further k-points of its own for the field's response): 2.1 min on 16 vCPUs (AMD EPYC).", "pydefect, finite-size charge corrections, 27 runs: 2 to 4 s each on 4 vCPUs, summing to 69 s.", "Its runs, timed or not, include those on the perfect crystal, and any on an element, but not those behind its hull of competing phases."]}}